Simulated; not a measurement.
{"subject": "A step of wet etching: the Si–N bond of Si(OH)–NH at a corner of the cage Si₄(NH)₆, whose other corners bear H, attacked in water by water, helped by H₃PO₄, with 3 further water molecules", "context": "The cluster is a free molecule that stands for one site of silicon nitride, with no lattice to hold it. The etchant is met in hot phosphoric acid. Clusters and etchants are crossed systematically, so this needn't be a workable etch, and one step's rate isn't a film's etch rate.", "cluster_smiles": "O[Si:1]12N[SiH]3N[SiH](N[SiH](N3)[NH:2]1)N2", "etchant_smiles": "[OH2:3].OP(O)(O)=O", "numbered_atoms": "1 is the centre, 2 leaves it, and 3 or an atom like it attacks. Protons on N, O, S and halogens are free to move, so the names are of the starting forms.", "total_charge": 0, "method": {"search": "A learned potential (OrbMol-v2), with a correction for the solvent that we fitted to DFT, searched at random for the complexes, intermediates and saddles, with protons passing directly or by way of the other molecules. It kept only paths on which the named etchant breaks the named bond, though a water may bind the centre too, and which leave the cluster's other bonds whole. So an attack by another of the molecules, on another bond or on a capping group may be faster. Most of that search ran on a quicker network that we taught to copy the potential, which then refined the lowest. All structures are closed shells, so no path by way of radicals, or of the solid's own electrons and holes, was searched.", "structures_and_vibrations": "B3LYP-D4 in PySCF, in a C-PCM continuum of water with SMD's radii (but at least 2 Å for metals), then converged the lowest candidates, followed each saddle downhill to both its ends by relaxations in short steps, and gave the vibrations, by differences of its forces. Its basis is def2-SVP on H to F, and def2-TZVP on heavier atoms without the main groups' f functions, with diffuse functions on N, chalcogens and halogens. Every structure, vibration and energy here is from DFT or beyond. ", "energies": "Final energies are single points by PySCF, in the def2-TZVPD basis with density fitting, in SMD's continuum of water at 25 °C, with SMD18's radii for Br and I and at least 2 Å for each metal. Elements past Kr have def2's scalar-relativistic core potentials, and there is no other relativity, no spin–orbit coupling and no counterpoise correction. The second continuum is C-PCM, with 1.2 times the van der Waals radii (1.32 Å for H, and at least 2.4 Å for metals) and no surface tensions. The values in a vacuum are on the same structures. There most ions with two or more negative charges don't bind their last electrons, which only the basis holds in. CCSD(T) is a composite estimate of its basis limit in a vacuum, with ωB97M-V's solvation energy added: Hartree–Fock in quadruple zeta, MP2's correlation extrapolated from triple and quadruple zeta (both by PySCF), and Psi4's DLPNO-CCSD(T) less its local MP2 in triple zeta, with its normal cut-offs, but for a tight one on pairs and looser ones on triples. The bases are jun-cc-pV(n+d)Z for H, B to F and Al to Cl, cc-pwCVnZ for the d block, and aug-cc-pwCVnZ less its highest diffuse shell for the heavier p block, with core potentials from Cu on. The d block's outer cores and the heavier p block's d shells are correlated, and other cores are frozen. On 14 small reactions of ours, the local approximation was 0.014 eV (0.6% of their mean size) from canonical CCSD(T) on average, and at most 0.04 eV (3%), and bound every complex a little too weakly.", "charges_and_bond_orders": "Charges, Wiberg's bond orders (both in intrinsic atomic orbitals) and frontier levels are ωB97M-V's in SMD. Atoms are numbered by their lines in that point's own structure, and angles are in degrees.", "free_energies": "A free energy adds to each method's energy the zero-point and thermal terms of a rigid rotor and harmonic oscillator, with Grimme's free-rotor entropy for soft modes, at 1 mol/L. Each state is the lowest arrangement that was found for it, with no symmetry number or entropy of conformers, so values are for one bond. Changes of conformer and of hydrogen bonds, the moves of protons away from an intermediate's centre or within the reactants' and products' complexes, and a metal's uptake of water are all taken to be fast.", "barriers_and_rates": "The barrier is the largest rise in free energy along the path, from the separate reactants, their complex, or any intermediate that is reached before that rise's top. B3LYP-D4, with estimated thermal terms, judges which minima off the path are so reached. But where such a minimum seemed deep enough to raise the barrier, and its way in lay within about 30 kJ/mol of that top, ωB97M-V at 25 °C settles it for all methods. Every method's barrier is along the path that is lowest by ωB97M-V, which needn't be its own lowest. Rates are Eyring's, with no tunnelling or recrossing. The continuum is that of pure water at 25 °C at every temperature, which is a rough stand-in for a hot or concentrated bath, and its own entropy is counted in the energy. Bringing molecules together costs a gas's entropy here, so a barrier from the separate reactants probably grows too fast with temperature, by roughly 15 kJ/mol in 100 K, and these rates give no reliable activation energy."}, "known_errors": "These calculations missed their check against measurements, in every method. On 31 measured rates of molecules in water, ωB97M-V's barriers are 13 kJ/mol (17%) off on average, which is over a hundredfold in rate. It orders 49 of 53 clearly different pairs of molecules' rates rightly, but its differences are about as far off as the measured ones are large. Against 19 etch rates of Si, Ge and their compounds, each taken as one site's barrier, it's 27 kJ/mol (30%) off, and orders only 16 of 21 clear pairs rightly, so it doesn't predict selectivities. Its 22 activation energies are 30 kJ/mol (51%) too low on average. No molecule tested an oxidation, fluoride's attack on Si, or any bond of Si or Ge but Si–O, and nothing tested HfO₂, ZrO₂, a low-k film or any III–V compound but AlN. For Si–N bonds, ωB97M-V's barriers are 38 kJ/mol (40%) too low on average against six etch rates of silicon nitride, and they wrongly make it faster than silica in dilute HF. Water's own path also runs in such a bath, so a barrier above water's doesn't mean that this etchant slows the step. In our own tests, three new searches in place of the one, with an earlier and less thorough way of following them up, moved 102 barriers by 4 kJ/mol (6%) on average, 13 of them by over 10, and by at most 26. Converging and vibrating the structures again in a triple-zeta basis on every atom moved 21 smaller cases' barriers by 1.2 kJ/mol (1.4%) on average, and by at most 4. The forces leave out the grid's response. Adding it, on a finer grid, moved 34 structures' free energies by 0.3 kJ/mol on average (0.4% of a typical barrier), and by at most 3.", "separate_reactants": {"about": "The zero of every level is the cluster alone at 1 mol/L, and the etchant together with its waters at 1 mol/L, each in the continuum.", "cluster": {"centre": "Si2", "centre's_charge": 1.79, "centre's_neighbours": [{"atoms": "Si2–N10", "group": "NH(Si), which leaves", "length_ang": 1.742, "bond_order": 0.73, "charge": -1.21, "hydrogen_bonds_accepted": 0}, {"atoms": "Si2–O1", "group": "OH", "length_ang": 1.64, "bond_order": 0.78, "charge": -0.89, "hydrogen_bonds_accepted": 0, "angle_from_the_leaving_atom": 107}, {"atoms": "Si2–N3", "group": "NH(Si)", "length_ang": 1.741, "bond_order": 0.74, "charge": -1.21, "hydrogen_bonds_accepted": 0, "angle_from_the_leaving_atom": 109}, {"atoms": "Si2–N11", "group": "NH(Si)", "length_ang": 1.732, "bond_order": 0.76, "charge": -1.21, "hydrogen_bonds_accepted": 0, "angle_from_the_leaving_atom": 107}], "highest_filled_eV": -9.28, "lowest_empty_eV": 0.709}, "etchant_with_its_waters": {"molecules": "H₃PO₄ + 4 H₂O", "highest_filled_eV": -11.133}}, "mechanism": "associative: the centre takes a new group, and the bond breaks afterwards", "lowest_path_found": [{"point": "the reactants' complex", "molecules": "Si₄H₁₁N₆O⁺ + H₂PO₄⁻ + 4 H₂O", "free_energy_at_25_C_kJ_per_mol": {"ωB97M-V": -11.5, "PBE0-D3(BJ)": -26.0, "r²SCAN-D4": -21.8, "LC-ωPBE-D3(BJ)": -22.4, "ωB97M-V in C-PCM": -4.5}, "energy_without_thermal_terms_by_ωB97M-V_kJ_per_mol": -81.6, "centre": "Si2", "centre's_charge": 1.81, "centre's_neighbours": [{"atoms": "Si2–N10", "group": "NH₂(Si), which leaves", "length_ang": 1.877, "bond_order": 0.51, "charge": -0.98, "hydrogen_bonds_accepted": 0}, {"atoms": "Si2–O1", "group": "OH", "length_ang": 1.605, "bond_order": 0.88, "charge": -0.91, "hydrogen_bonds_accepted": 0, "angle_from_the_leaving_atom": 107}, {"atoms": "Si2–N3", "group": "NH(Si)", "length_ang": 1.709, "bond_order": 0.79, "charge": -1.21, "hydrogen_bonds_accepted": 0, "angle_from_the_leaving_atom": 101}, {"atoms": "Si2–N11", "group": "NH(Si)", "length_ang": 1.706, "bond_order": 0.83, "charge": -1.2, "hydrogen_bonds_accepted": 0, "angle_from_the_leaving_atom": 105}]}, {"point": "saddle 1", "what": "Between the two ends of its descents, Si2–O13 forms.", "unstable_mode_per_cm": "86i", "that_mode_mostly_changes": ["Si2–O13"], "free_energy_at_25_C_kJ_per_mol": {"ωB97M-V": 11.6, "PBE0-D3(BJ)": 4.1, "r²SCAN-D4": 8.6, "LC-ωPBE-D3(BJ)": 1.7, "ωB97M-V in C-PCM": 25.7}, "energy_without_thermal_terms_by_ωB97M-V_kJ_per_mol": -57.3, "centre": "Si2", "centre's_charge": 1.77, "centre's_neighbours": [{"atoms": "Si2–N10", "group": "NH(Si), which leaves", "length_ang": 1.734, "bond_order": 0.74, "charge": -1.18, "hydrogen_bonds_accepted": 1}, {"atoms": "Si2–O1", "group": "OH", "length_ang": 1.629, "bond_order": 0.81, "charge": -0.89, "hydrogen_bonds_accepted": 0, "angle_from_the_leaving_atom": 120}, {"atoms": "Si2–N3", "group": "NH(Si)", "length_ang": 1.72, "bond_order": 0.78, "charge": -1.2, "hydrogen_bonds_accepted": 0, "angle_from_the_leaving_atom": 112}, {"atoms": "Si2–N11", "group": "NH₂(Si)", "length_ang": 1.862, "bond_order": 0.56, "charge": -0.96, "hydrogen_bonds_accepted": 0, "angle_from_the_leaving_atom": 100}, {"atoms": "Si2–O13", "group": "O(P)", "length_ang": 2.559, "bond_order": 0.13, "charge": -1.07, "hydrogen_bonds_accepted": 0, "angle_from_the_leaving_atom": 87}], "other_imaginary_modes_counted_as_real_per_cm": ["14i"]}, {"point": "intermediate 1", "what": "an adduct", "molecules": "Si₄H₁₃PN₆O₅ + 4 H₂O", "free_energy_at_25_C_kJ_per_mol": {"ωB97M-V": -30.6, "PBE0-D3(BJ)": -39.6, "r²SCAN-D4": -38.3, "LC-ωPBE-D3(BJ)": -43.0, "ωB97M-V in C-PCM": -26.1}, "energy_without_thermal_terms_by_ωB97M-V_kJ_per_mol": -105.5, "centre": "Si2", "centre's_charge": 1.76, "centre's_neighbours": [{"atoms": "Si2–N10", "group": "NH(Si), which leaves", "length_ang": 1.759, "bond_order": 0.7, "charge": -1.17, "hydrogen_bonds_accepted": 1}, {"atoms": "Si2–O1", "group": "OH", "length_ang": 1.669, "bond_order": 0.74, "charge": -0.9, "hydrogen_bonds_accepted": 0, "angle_from_the_leaving_atom": 122}, {"atoms": "Si2–N3", "group": "NH(Si)", "length_ang": 1.742, "bond_order": 0.75, "charge": -1.19, "hydrogen_bonds_accepted": 0, "angle_from_the_leaving_atom": 114}, {"atoms": "Si2–N11", "group": "NH₂(Si)", "length_ang": 2.131, "bond_order": 0.34, "charge": -0.96, "hydrogen_bonds_accepted": 0, "angle_from_the_leaving_atom": 89}, {"atoms": "Si2–O13", "group": "O(P)", "length_ang": 1.774, "bond_order": 0.53, "charge": -0.98, "hydrogen_bonds_accepted": 0, "angle_from_the_leaving_atom": 97}]}, {"point": "saddle 2", "what": "Between the two ends of its descents, H41 moves from O15 to N10.", "unstable_mode_per_cm": "390i", "that_mode_mostly_changes": ["N10–H41", "O15–H41"], "free_energy_at_25_C_kJ_per_mol": {"ωB97M-V": -11.0, "PBE0-D3(BJ)": -20.3, "r²SCAN-D4": -19.0, "LC-ωPBE-D3(BJ)": -26.3, "ωB97M-V in C-PCM": -1.8}, "energy_without_thermal_terms_by_ωB97M-V_kJ_per_mol": -67.0, "centre": "Si2", "centre's_charge": 1.75, "centre's_neighbours": [{"atoms": "Si2–N10", "group": "NH(Si), which leaves", "length_ang": 1.798, "bond_order": 0.65, "charge": -1.12, "hydrogen_bonds_accepted": 1}, {"atoms": "Si2–O1", "group": "OH", "length_ang": 1.651, "bond_order": 0.77, "charge": -0.88, "hydrogen_bonds_accepted": 1, "angle_from_the_leaving_atom": 117}, {"atoms": "Si2–N3", "group": "NH(Si)", "length_ang": 1.75, "bond_order": 0.74, "charge": -1.17, "hydrogen_bonds_accepted": 1, "angle_from_the_leaving_atom": 116}, {"atoms": "Si2–N11", "group": "NH₂(Si)", "length_ang": 2.104, "bond_order": 0.36, "charge": -0.95, "hydrogen_bonds_accepted": 0, "angle_from_the_leaving_atom": 89}, {"atoms": "Si2–O13", "group": "O(P)", "length_ang": 1.787, "bond_order": 0.52, "charge": -0.98, "hydrogen_bonds_accepted": 0, "angle_from_the_leaving_atom": 95}], "other_changing_bonds": [{"atoms": "N10–H41", "length_ang": 1.426, "bond_order": 0.3}, {"atoms": "O15–H41", "length_ang": 1.116, "bond_order": 0.53}]}, {"point": "intermediate 2", "what": "an adduct", "molecules": "Si₄H₁₃PN₆O₅ + 4 H₂O", "free_energy_at_25_C_kJ_per_mol": {"ωB97M-V": -41.0, "PBE0-D3(BJ)": -44.0, "r²SCAN-D4": -45.1, "LC-ωPBE-D3(BJ)": -50.5, "ωB97M-V in C-PCM": -34.9}, "energy_without_thermal_terms_by_ωB97M-V_kJ_per_mol": -111.7, "note": "It's the same molecule as intermediate 7, but for its conformer and any protons away from the centre, with a like group named as the one that leaves. So no saddle need be crossed between them.", "centre": "Si2", "centre's_charge": 1.78, "centre's_neighbours": [{"atoms": "Si2–N10", "group": "NH₂(Si), which leaves", "length_ang": 1.86, "bond_order": 0.56, "charge": -0.98, "hydrogen_bonds_accepted": 0}, {"atoms": "Si2–O1", "group": "OH", "length_ang": 1.644, "bond_order": 0.8, "charge": -0.92, "hydrogen_bonds_accepted": 0, "angle_from_the_leaving_atom": 116}, {"atoms": "Si2–N3", "group": "NH(Si)", "length_ang": 1.73, "bond_order": 0.78, "charge": -1.19, "hydrogen_bonds_accepted": 0, "angle_from_the_leaving_atom": 114}, {"atoms": "Si2–N11", "group": "NH₂(Si)", "length_ang": 2.162, "bond_order": 0.33, "charge": -0.96, "hydrogen_bonds_accepted": 0, "angle_from_the_leaving_atom": 85}, {"atoms": "Si2–O13", "group": "O(P)", "length_ang": 1.723, "bond_order": 0.59, "charge": -0.99, "hydrogen_bonds_accepted": 0, "angle_from_the_leaving_atom": 95}]}, {"point": "saddle 3", "what": "Between the two ends of its descents, Si2–O19 forms.", "unstable_mode_per_cm": "70i", "that_mode_mostly_changes": ["Si2–O19"], "free_energy_at_25_C_kJ_per_mol": {"ωB97M-V": 11.2, "PBE0-D3(BJ)": 10.2, "r²SCAN-D4": 7.6, "LC-ωPBE-D3(BJ)": 1.8}, "energy_without_thermal_terms_by_ωB97M-V_kJ_per_mol": -61.2, "centre": "Si2", "centre's_charge": 1.76, "centre's_neighbours": [{"atoms": "Si2–N10", "group": "NH₂(Si), which leaves", "length_ang": 1.886, "bond_order": 0.52, "charge": -0.96, "hydrogen_bonds_accepted": 0}, {"atoms": "Si2–O1", "group": "OH", "length_ang": 1.727, "bond_order": 0.63, "charge": -0.88, "hydrogen_bonds_accepted": 1, "angle_from_the_leaving_atom": 96}, {"atoms": "Si2–N3", "group": "NH(Si)", "length_ang": 1.749, "bond_order": 0.76, "charge": -1.18, "hydrogen_bonds_accepted": 0, "angle_from_the_leaving_atom": 104}, {"atoms": "Si2–N11", "group": "NH₂(Si)", "length_ang": 2.009, "bond_order": 0.45, "charge": -0.95, "hydrogen_bonds_accepted": 0, "angle_from_the_leaving_atom": 93}, {"atoms": "Si2–O13", "group": "O(P)", "length_ang": 1.691, "bond_order": 0.64, "charge": -0.98, "hydrogen_bonds_accepted": 0, "angle_from_the_leaving_atom": 104}, {"atoms": "Si2–O19", "group": "OH₂", "length_ang": 2.828, "bond_order": 0.07, "charge": -0.8, "hydrogen_bonds_accepted": 0, "angle_from_the_leaving_atom": 172}]}, {"point": "intermediate 3", "what": "an adduct", "molecules": "Si₄H₁₅PN₆O₆ + 3 H₂O", "free_energy_at_25_C_kJ_per_mol": {"ωB97M-V": -16.8, "PBE0-D3(BJ)": -13.9, "r²SCAN-D4": -19.9, "LC-ωPBE-D3(BJ)": -25.0, "ωB97M-V in C-PCM": -8.2}, "energy_without_thermal_terms_by_ωB97M-V_kJ_per_mol": -102.1, "centre": "Si2", "centre's_charge": 1.73, "centre's_neighbours": [{"atoms": "Si2–N10", "group": "NH₂(Si), which leaves", "length_ang": 2.0, "bond_order": 0.43, "charge": -0.94, "hydrogen_bonds_accepted": 0}, {"atoms": "Si2–O1", "group": "OH", "length_ang": 1.717, "bond_order": 0.65, "charge": -0.94, "hydrogen_bonds_accepted": 0, "angle_from_the_leaving_atom": 93}, {"atoms": "Si2–N3", "group": "NH(Si)", "length_ang": 1.79, "bond_order": 0.67, "charge": -1.2, "hydrogen_bonds_accepted": 0, "angle_from_the_leaving_atom": 95}, {"atoms": "Si2–N11", "group": "NH₂(Si)", "length_ang": 2.033, "bond_order": 0.43, "charge": -0.95, "hydrogen_bonds_accepted": 0, "angle_from_the_leaving_atom": 90}, {"atoms": "Si2–O13", "group": "O(P)", "length_ang": 1.745, "bond_order": 0.56, "charge": -0.99, "hydrogen_bonds_accepted": 0, "angle_from_the_leaving_atom": 90}, {"atoms": "Si2–O19", "group": "OH₂", "length_ang": 1.951, "bond_order": 0.37, "charge": -0.69, "hydrogen_bonds_accepted": 0, "angle_from_the_leaving_atom": 173}]}, {"point": "saddle 4", "what": "Between the two ends of its descents, H31 moves from O12 to O17 and H39 moves from O19 to O12.", "unstable_mode_per_cm": "302i", "that_mode_mostly_changes": ["O19–H39", "O17–H31", "O12–H39"], "free_energy_at_25_C_kJ_per_mol": {"ωB97M-V": -10.5, "r²SCAN-D4": -25.2, "LC-ωPBE-D3(BJ)": -26.7, "ωB97M-V in C-PCM": -2.2}, "energy_without_thermal_terms_by_ωB97M-V_kJ_per_mol": -80.5, "centre": "Si2", "centre's_charge": 1.73, "centre's_neighbours": [{"atoms": "Si2–N10", "group": "NH₂(Si), which leaves", "length_ang": 2.077, "bond_order": 0.4, "charge": -0.94, "hydrogen_bonds_accepted": 0}, {"atoms": "Si2–O1", "group": "OH", "length_ang": 1.753, "bond_order": 0.59, "charge": -0.88, "hydrogen_bonds_accepted": 1, "angle_from_the_leaving_atom": 88}, {"atoms": "Si2–N3", "group": "NH(Si)", "length_ang": 1.801, "bond_order": 0.66, "charge": -1.19, "hydrogen_bonds_accepted": 0, "angle_from_the_leaving_atom": 96}, {"atoms": "Si2–N11", "group": "NH₂(Si)", "length_ang": 2.038, "bond_order": 0.42, "charge": -0.95, "hydrogen_bonds_accepted": 0, "angle_from_the_leaving_atom": 86}, {"atoms": "Si2–O13", "group": "O(P)", "length_ang": 1.778, "bond_order": 0.53, "charge": -0.99, "hydrogen_bonds_accepted": 0, "angle_from_the_leaving_atom": 85}, {"atoms": "Si2–O19", "group": "OH", "length_ang": 1.785, "bond_order": 0.53, "charge": -0.81, "hydrogen_bonds_accepted": 1, "angle_from_the_leaving_atom": 171}], "other_changing_bonds": [{"atoms": "O12–H31", "length_ang": 1.084, "bond_order": 0.56}, {"atoms": "O12–H39", "length_ang": 1.117, "bond_order": 0.52}, {"atoms": "O17–H31", "length_ang": 1.378, "bond_order": 0.28}, {"atoms": "O19–H39", "length_ang": 1.315, "bond_order": 0.32}]}, {"point": "intermediate 4", "what": "an adduct", "molecules": "Si₄H₁₅PN₆O₆ + 3 H₂O", "free_energy_at_25_C_kJ_per_mol": {"ωB97M-V": -25.0, "PBE0-D3(BJ)": -26.3, "r²SCAN-D4": -31.8, "LC-ωPBE-D3(BJ)": -36.2, "ωB97M-V in C-PCM": -24.9}, "energy_without_thermal_terms_by_ωB97M-V_kJ_per_mol": -102.6, "centre": "Si2", "centre's_charge": 1.73, "centre's_neighbours": [{"atoms": "Si2–N10", "group": "NH₂(Si), which leaves", "length_ang": 2.113, "bond_order": 0.38, "charge": -0.94, "hydrogen_bonds_accepted": 0}, {"atoms": "Si2–O1", "group": "OH", "length_ang": 1.76, "bond_order": 0.57, "charge": -0.86, "hydrogen_bonds_accepted": 1, "angle_from_the_leaving_atom": 87}, {"atoms": "Si2–N3", "group": "NH(Si)", "length_ang": 1.799, "bond_order": 0.66, "charge": -1.19, "hydrogen_bonds_accepted": 0, "angle_from_the_leaving_atom": 95}, {"atoms": "Si2–N11", "group": "NH₂(Si)", "length_ang": 2.034, "bond_order": 0.42, "charge": -0.94, "hydrogen_bonds_accepted": 0, "angle_from_the_leaving_atom": 85}, {"atoms": "Si2–O13", "group": "O(P)", "length_ang": 1.809, "bond_order": 0.49, "charge": -0.98, "hydrogen_bonds_accepted": 0, "angle_from_the_leaving_atom": 83}, {"atoms": "Si2–O19", "group": "OH", "length_ang": 1.745, "bond_order": 0.59, "charge": -0.88, "hydrogen_bonds_accepted": 1, "angle_from_the_leaving_atom": 170}]}, {"point": "saddle 5", "what": "Between the two ends of its descents, Si2–O13 breaks.", "unstable_mode_per_cm": "15i", "that_mode_mostly_changes": ["Si2–O13"], "free_energy_at_25_C_kJ_per_mol": {"ωB97M-V": -0.1, "PBE0-D3(BJ)": -4.2, "r²SCAN-D4": -7.4, "LC-ωPBE-D3(BJ)": -8.7, "ωB97M-V in C-PCM": 3.1}, "energy_without_thermal_terms_by_ωB97M-V_kJ_per_mol": -79.1, "centre": "Si2", "centre's_charge": 1.76, "centre's_neighbours": [{"atoms": "Si2–N10", "group": "NH₂(Si), which leaves", "length_ang": 2.022, "bond_order": 0.43, "charge": -0.94, "hydrogen_bonds_accepted": 0}, {"atoms": "Si2–O1", "group": "OH", "length_ang": 1.704, "bond_order": 0.67, "charge": -0.93, "hydrogen_bonds_accepted": 0, "angle_from_the_leaving_atom": 87}, {"atoms": "Si2–N3", "group": "NH(Si)", "length_ang": 1.744, "bond_order": 0.73, "charge": -1.2, "hydrogen_bonds_accepted": 0, "angle_from_the_leaving_atom": 98}, {"atoms": "Si2–N11", "group": "NH₂(Si)", "length_ang": 1.942, "bond_order": 0.5, "charge": -0.95, "hydrogen_bonds_accepted": 0, "angle_from_the_leaving_atom": 86}, {"atoms": "Si2–O13", "group": "O(P)", "length_ang": 2.646, "bond_order": 0.11, "charge": -1.07, "hydrogen_bonds_accepted": 0, "angle_from_the_leaving_atom": 71}, {"atoms": "Si2–O19", "group": "OH", "length_ang": 1.722, "bond_order": 0.65, "charge": -0.87, "hydrogen_bonds_accepted": 1, "angle_from_the_leaving_atom": 154}]}, {"point": "intermediate 5", "what": "an adduct", "molecules": "Si₄H₁₃N₆O₂⁺ + H₂PO₄⁻ + 3 H₂O", "free_energy_at_25_C_kJ_per_mol": {"ωB97M-V": -15.0, "PBE0-D3(BJ)": -21.1, "r²SCAN-D4": -23.8, "LC-ωPBE-D3(BJ)": -25.0, "ωB97M-V in C-PCM": -6.7}, "energy_without_thermal_terms_by_ωB97M-V_kJ_per_mol": -95.6, "centre": "Si2", "centre's_charge": 1.77, "centre's_neighbours": [{"atoms": "Si2–N10", "group": "NH₂(Si), which leaves", "length_ang": 2.057, "bond_order": 0.4, "charge": -0.96, "hydrogen_bonds_accepted": 0}, {"atoms": "Si2–O1", "group": "OH", "length_ang": 1.666, "bond_order": 0.75, "charge": -0.89, "hydrogen_bonds_accepted": 0, "angle_from_the_leaving_atom": 81}, {"atoms": "Si2–N3", "group": "NH(Si)", "length_ang": 1.732, "bond_order": 0.78, "charge": -1.19, "hydrogen_bonds_accepted": 0, "angle_from_the_leaving_atom": 91}, {"atoms": "Si2–N11", "group": "NH₂(Si)", "length_ang": 1.885, "bond_order": 0.54, "charge": -0.97, "hydrogen_bonds_accepted": 0, "angle_from_the_leaving_atom": 87}, {"atoms": "Si2–O19", "group": "OH", "length_ang": 1.735, "bond_order": 0.61, "charge": -0.9, "hydrogen_bonds_accepted": 1, "angle_from_the_leaving_atom": 170}]}, {"point": "saddle 6", "what": "Between the two ends of its descents, Si2–N10 breaks.", "unstable_mode_per_cm": "175i", "that_mode_mostly_changes": ["Si2–N10"], "free_energy_at_25_C_kJ_per_mol": {"ωB97M-V": -15.9, "PBE0-D3(BJ)": -18.2, "r²SCAN-D4": -22.6, "LC-ωPBE-D3(BJ)": -21.0, "ωB97M-V in C-PCM": -7.5}, "energy_without_thermal_terms_by_ωB97M-V_kJ_per_mol": -87.5, "note": "By ωB97M-V, with the thermal terms, it lies under a neighbouring minimum, and so is no barrier from that side.", "centre": "Si2", "centre's_charge": 1.81, "centre's_neighbours": [{"atoms": "Si2–N10", "group": "NH₂(Si), which leaves", "length_ang": 2.452, "bond_order": 0.2, "charge": -0.99, "hydrogen_bonds_accepted": 0}, {"atoms": "Si2–O1", "group": "OH", "length_ang": 1.645, "bond_order": 0.77, "charge": -0.88, "hydrogen_bonds_accepted": 0, "angle_from_the_leaving_atom": 75}, {"atoms": "Si2–N3", "group": "NH(Si)", "length_ang": 1.709, "bond_order": 0.81, "charge": -1.19, "hydrogen_bonds_accepted": 0, "angle_from_the_leaving_atom": 85}, {"atoms": "Si2–N11", "group": "NH₂(Si)", "length_ang": 1.841, "bond_order": 0.58, "charge": -0.98, "hydrogen_bonds_accepted": 0, "angle_from_the_leaving_atom": 82}, {"atoms": "Si2–O19", "group": "OH", "length_ang": 1.692, "bond_order": 0.67, "charge": -0.9, "hydrogen_bonds_accepted": 1, "angle_from_the_leaving_atom": 169}]}, {"point": "the products' complex", "molecules": "Si₄H₁₃N₆O₂⁺ + H₂PO₄⁻ + 3 H₂O", "free_energy_at_25_C_kJ_per_mol": {"ωB97M-V": -108.5, "PBE0-D3(BJ)": -114.9, "r²SCAN-D4": -117.9, "LC-ωPBE-D3(BJ)": -115.9, "ωB97M-V in C-PCM": -98.4}, "energy_without_thermal_terms_by_ωB97M-V_kJ_per_mol": -180.3, "centre": "Si2", "centre's_charge": 1.83, "centre's_neighbours": [{"atoms": "Si2–N10", "group": "NH₃(Si), which leaves", "length_ang": 3.821, "bond_order": 0, "charge": -0.8, "hydrogen_bonds_accepted": 0}, {"atoms": "Si2–O1", "group": "OH", "length_ang": 1.649, "bond_order": 0.73, "charge": -0.92, "hydrogen_bonds_accepted": 1}, {"atoms": "Si2–N3", "group": "NH(Si)", "length_ang": 1.715, "bond_order": 0.77, "charge": -1.21, "hydrogen_bonds_accepted": 0}, {"atoms": "Si2–N11", "group": "NH(Si)", "length_ang": 1.711, "bond_order": 0.79, "charge": -1.2, "hydrogen_bonds_accepted": 0}, {"atoms": "Si2–O20", "group": "OH", "length_ang": 1.656, "bond_order": 0.73, "charge": -0.89, "hydrogen_bonds_accepted": 1}]}], "another_path": {"mechanism": "associative: the centre takes a new group, and the bond breaks afterwards", "points": ["the reactants' complex", {"point": "saddle 7", "what": "Between the two ends of its descents, Si2–O20 forms.", "unstable_mode_per_cm": "75i", "that_mode_mostly_changes": ["Si2–O20"], "free_energy_at_25_C_kJ_per_mol": {"ωB97M-V": 18.0, "PBE0-D3(BJ)": 14.6, "r²SCAN-D4": 13.8, "LC-ωPBE-D3(BJ)": 13.5, "ωB97M-V in C-PCM": 25.4}, "energy_without_thermal_terms_by_ωB97M-V_kJ_per_mol": -53.9, "centre": "Si2", "centre's_charge": 1.78, "centre's_neighbours": [{"atoms": "Si2–N10", "group": "NH₂(Si), which leaves", "length_ang": 1.901, "bond_order": 0.51, "charge": -0.95, "hydrogen_bonds_accepted": 0}, {"atoms": "Si2–O1", "group": "OH", "length_ang": 1.609, "bond_order": 0.86, "charge": -0.91, "hydrogen_bonds_accepted": 0, "angle_from_the_leaving_atom": 98}, {"atoms": "Si2–N3", "group": "NH(Si)", "length_ang": 1.712, "bond_order": 0.77, "charge": -1.21, "hydrogen_bonds_accepted": 0, "angle_from_the_leaving_atom": 99}, {"atoms": "Si2–N11", "group": "NH(Si)", "length_ang": 1.725, "bond_order": 0.76, "charge": -1.2, "hydrogen_bonds_accepted": 0, "angle_from_the_leaving_atom": 97}, {"atoms": "Si2–O20", "group": "OH₂", "length_ang": 2.589, "bond_order": 0.13, "charge": -0.8, "hydrogen_bonds_accepted": 0, "angle_from_the_leaving_atom": 176}]}, {"point": "intermediate 6", "what": "an adduct", "molecules": "Si₄H₁₃N₆O₂⁺ + H₂PO₄⁻ + 3 H₂O", "free_energy_at_25_C_kJ_per_mol": {"ωB97M-V": -12.2, "PBE0-D3(BJ)": -20.0, "r²SCAN-D4": -20.8, "LC-ωPBE-D3(BJ)": -27.2, "ωB97M-V in C-PCM": 3.7}, "energy_without_thermal_terms_by_ωB97M-V_kJ_per_mol": -75.2, "centre": "Si2", "centre's_charge": 1.76, "centre's_neighbours": [{"atoms": "Si2–N10", "group": "NH₂(Si), which leaves", "length_ang": 2.045, "bond_order": 0.4, "charge": -0.95, "hydrogen_bonds_accepted": 0}, {"atoms": "Si2–O1", "group": "OH", "length_ang": 1.662, "bond_order": 0.75, "charge": -0.89, "hydrogen_bonds_accepted": 0, "angle_from_the_leaving_atom": 84}, {"atoms": "Si2–N3", "group": "NH(Si)", "length_ang": 1.738, "bond_order": 0.75, "charge": -1.19, "hydrogen_bonds_accepted": 0, "angle_from_the_leaving_atom": 91}, {"atoms": "Si2–N11", "group": "NH(Si)", "length_ang": 1.758, "bond_order": 0.71, "charge": -1.17, "hydrogen_bonds_accepted": 1, "angle_from_the_leaving_atom": 91}, {"atoms": "Si2–O12", "group": "OH₂", "length_ang": 1.864, "bond_order": 0.45, "charge": -0.73, "hydrogen_bonds_accepted": 0, "angle_from_the_leaving_atom": 173}], "imaginary_modes_counted_as_real_per_cm": ["14i"]}, {"point": "saddle 8", "what": "Between the two ends of its descents, Si2–N10 breaks and H31 moves from O12 to O16.", "unstable_mode_per_cm": "654i", "that_mode_mostly_changes": ["O12–H31", "O16–H31"], "free_energy_at_25_C_kJ_per_mol": {"ωB97M-V": -14.4, "PBE0-D3(BJ)": -23.3, "r²SCAN-D4": -26.5, "LC-ωPBE-D3(BJ)": -29.2, "ωB97M-V in C-PCM": -3.4}, "energy_without_thermal_terms_by_ωB97M-V_kJ_per_mol": -71.6, "note": "By ωB97M-V, with the thermal terms, it lies under a neighbouring minimum, and so is no barrier from that side.", "centre": "Si2", "centre's_charge": 1.76, "centre's_neighbours": [{"atoms": "Si2–N10", "group": "NH₂(Si), which leaves", "length_ang": 2.132, "bond_order": 0.35, "charge": -0.95, "hydrogen_bonds_accepted": 0}, {"atoms": "Si2–O1", "group": "OH", "length_ang": 1.668, "bond_order": 0.74, "charge": -0.9, "hydrogen_bonds_accepted": 0, "angle_from_the_leaving_atom": 81}, {"atoms": "Si2–N3", "group": "NH(Si)", "length_ang": 1.742, "bond_order": 0.74, "charge": -1.19, "hydrogen_bonds_accepted": 0, "angle_from_the_leaving_atom": 89}, {"atoms": "Si2–N11", "group": "NH(Si)", "length_ang": 1.763, "bond_order": 0.7, "charge": -1.17, "hydrogen_bonds_accepted": 1, "angle_from_the_leaving_atom": 89}, {"atoms": "Si2–O12", "group": "OH", "length_ang": 1.789, "bond_order": 0.53, "charge": -0.8, "hydrogen_bonds_accepted": 1, "angle_from_the_leaving_atom": 173}], "other_changing_bonds": [{"atoms": "O12–H31", "length_ang": 1.225, "bond_order": 0.39}, {"atoms": "O16–H31", "length_ang": 1.185, "bond_order": 0.44}]}, "the products' complex"], "barrier_at_25_C_kJ_per_mol": {"ωB97M-V": 29.5, "PBE0-D3(BJ)": 40.6, "r²SCAN-D4": 35.6, "LC-ωPBE-D3(BJ)": 35.9, "ωB97M-V in C-PCM": 29.9}}, "a_third_path": {"mechanism": "associative: the centre takes a new group, and the bond breaks afterwards", "points": ["the reactants' complex", "saddle 1", "intermediate 1", {"point": "saddle 9", "what": "Between the two ends of its descents, H30 moves from O15 to N11.", "unstable_mode_per_cm": "704i", "that_mode_mostly_changes": ["N11–H30", "O15–H30"], "free_energy_at_25_C_kJ_per_mol": {"ωB97M-V": -4.6, "PBE0-D3(BJ)": -13.6, "r²SCAN-D4": -13.3, "LC-ωPBE-D3(BJ)": -18.4, "ωB97M-V in C-PCM": 9.5}, "energy_without_thermal_terms_by_ωB97M-V_kJ_per_mol": -69.3, "centre": "Si2", "centre's_charge": 1.76, "centre's_neighbours": [{"atoms": "Si2–N10", "group": "NH(Si), which leaves", "length_ang": 1.743, "bond_order": 0.75, "charge": -1.17, "hydrogen_bonds_accepted": 1}, {"atoms": "Si2–O1", "group": "OH", "length_ang": 1.663, "bond_order": 0.76, "charge": -0.89, "hydrogen_bonds_accepted": 0, "angle_from_the_leaving_atom": 128}, {"atoms": "Si2–N3", "group": "NH₂(Si)", "length_ang": 2.102, "bond_order": 0.36, "charge": -0.95, "hydrogen_bonds_accepted": 0, "angle_from_the_leaving_atom": 89}, {"atoms": "Si2–N11", "group": "NH(Si)", "length_ang": 1.803, "bond_order": 0.64, "charge": -1.11, "hydrogen_bonds_accepted": 1, "angle_from_the_leaving_atom": 111}, {"atoms": "Si2–O13", "group": "O(P)", "length_ang": 1.781, "bond_order": 0.53, "charge": -0.99, "hydrogen_bonds_accepted": 0, "angle_from_the_leaving_atom": 95}], "other_changing_bonds": [{"atoms": "N11–H30", "length_ang": 1.395, "bond_order": 0.33}, {"atoms": "O15–H30", "length_ang": 1.144, "bond_order": 0.49}]}, {"point": "intermediate 7", "what": "an adduct", "molecules": "Si₄H₁₃PN₆O₅ + 4 H₂O", "energy_without_thermal_terms_by_ωB97M-V_kJ_per_mol": -104.7, "note": "It's the same molecule as intermediate 2, but for its conformer and any protons away from the centre, with a like group named as the one that leaves. So no saddle need be crossed between them.", "centre": "Si2", "centre's_charge": 1.78, "centre's_neighbours": [{"atoms": "Si2–N10", "group": "NH(Si), which leaves", "length_ang": 1.736, "bond_order": 0.76, "charge": -1.18, "hydrogen_bonds_accepted": 1}, {"atoms": "Si2–O1", "group": "OH", "length_ang": 1.661, "bond_order": 0.77, "charge": -0.89, "hydrogen_bonds_accepted": 0, "angle_from_the_leaving_atom": 127}, {"atoms": "Si2–N3", "group": "NH₂(Si)", "length_ang": 2.108, "bond_order": 0.36, "charge": -0.95, "hydrogen_bonds_accepted": 0, "angle_from_the_leaving_atom": 89}, {"atoms": "Si2–N11", "group": "NH₂(Si)", "length_ang": 1.867, "bond_order": 0.56, "charge": -0.96, "hydrogen_bonds_accepted": 0, "angle_from_the_leaving_atom": 112}, {"atoms": "Si2–O13", "group": "O(P)", "length_ang": 1.714, "bond_order": 0.6, "charge": -1.0, "hydrogen_bonds_accepted": 0, "angle_from_the_leaving_atom": 98}]}, {"point": "saddle 10", "what": "Between the two ends of its descents, H29 moves from O16 to N10.", "unstable_mode_per_cm": "1023i", "that_mode_mostly_changes": ["O16–H29", "N10–H29"], "free_energy_at_25_C_kJ_per_mol": {"ωB97M-V": 7.0, "PBE0-D3(BJ)": -8.4, "r²SCAN-D4": -10.0, "LC-ωPBE-D3(BJ)": -12.2, "ωB97M-V in C-PCM": 20.5}, "energy_without_thermal_terms_by_ωB97M-V_kJ_per_mol": -60.6, "note": "By ωB97M-V, with the thermal terms, it lies under a neighbouring minimum, and so is no barrier from that side.", "centre": "Si2", "centre's_charge": 1.79, "centre's_neighbours": [{"atoms": "Si2–N10", "group": "NH₂(Si), which leaves", "length_ang": 1.795, "bond_order": 0.65, "charge": -1.08, "hydrogen_bonds_accepted": 0}, {"atoms": "Si2–O1", "group": "OH", "length_ang": 1.652, "bond_order": 0.8, "charge": -0.88, "hydrogen_bonds_accepted": 0, "angle_from_the_leaving_atom": 125}, {"atoms": "Si2–N3", "group": "NH₂(Si)", "length_ang": 2.064, "bond_order": 0.4, "charge": -0.95, "hydrogen_bonds_accepted": 0, "angle_from_the_leaving_atom": 91}, {"atoms": "Si2–N11", "group": "NH₂(Si)", "length_ang": 1.87, "bond_order": 0.57, "charge": -0.95, "hydrogen_bonds_accepted": 0, "angle_from_the_leaving_atom": 110}, {"atoms": "Si2–O13", "group": "O(P)", "length_ang": 1.712, "bond_order": 0.62, "charge": -1.01, "hydrogen_bonds_accepted": 0, "angle_from_the_leaving_atom": 96}], "other_changing_bonds": [{"atoms": "N10–H29", "length_ang": 1.274, "bond_order": 0.44}, {"atoms": "O16–H29", "length_ang": 1.244, "bond_order": 0.39}]}, {"point": "intermediate 8", "what": "an adduct", "molecules": "Si₄H₁₃PN₆O₅ + 4 H₂O", "free_energy_at_25_C_kJ_per_mol": {"ωB97M-V": 9.7, "PBE0-D3(BJ)": -2.9, "r²SCAN-D4": -3.0, "LC-ωPBE-D3(BJ)": -7.9, "ωB97M-V in C-PCM": 29.4}, "energy_without_thermal_terms_by_ωB97M-V_kJ_per_mol": -68.7, "centre": "Si2", "centre's_charge": 1.8, "centre's_neighbours": [{"atoms": "Si2–N10", "group": "NH₂(Si), which leaves", "length_ang": 1.833, "bond_order": 0.6, "charge": -0.99, "hydrogen_bonds_accepted": 0}, {"atoms": "Si2–O1", "group": "OH", "length_ang": 1.652, "bond_order": 0.79, "charge": -0.88, "hydrogen_bonds_accepted": 0, "angle_from_the_leaving_atom": 124}, {"atoms": "Si2–N3", "group": "NH₂(Si)", "length_ang": 2.087, "bond_order": 0.39, "charge": -0.95, "hydrogen_bonds_accepted": 0, "angle_from_the_leaving_atom": 88}, {"atoms": "Si2–N11", "group": "NH₂(Si)", "length_ang": 1.854, "bond_order": 0.58, "charge": -0.96, "hydrogen_bonds_accepted": 0, "angle_from_the_leaving_atom": 112}, {"atoms": "Si2–O13", "group": "O(P)", "length_ang": 1.674, "bond_order": 0.67, "charge": -1.01, "hydrogen_bonds_accepted": 0, "angle_from_the_leaving_atom": 96}]}, {"point": "saddle 11", "what": "Between the two ends of its descents, Si2–O19 forms.", "unstable_mode_per_cm": "68i", "that_mode_mostly_changes": ["Si2–O19"], "free_energy_at_25_C_kJ_per_mol": {"ωB97M-V": 18.3, "PBE0-D3(BJ)": 6.9, "r²SCAN-D4": 5.8, "LC-ωPBE-D3(BJ)": 1.8, "ωB97M-V in C-PCM": 36.4}, "energy_without_thermal_terms_by_ωB97M-V_kJ_per_mol": -61.7, "centre": "Si2", "centre's_charge": 1.78, "centre's_neighbours": [{"atoms": "Si2–N10", "group": "NH₂(Si), which leaves", "length_ang": 1.875, "bond_order": 0.57, "charge": -0.97, "hydrogen_bonds_accepted": 0}, {"atoms": "Si2–O1", "group": "OH", "length_ang": 1.667, "bond_order": 0.76, "charge": -0.89, "hydrogen_bonds_accepted": 0, "angle_from_the_leaving_atom": 145}, {"atoms": "Si2–N3", "group": "NH₂(Si)", "length_ang": 2.03, "bond_order": 0.43, "charge": -0.95, "hydrogen_bonds_accepted": 0, "angle_from_the_leaving_atom": 86}, {"atoms": "Si2–N11", "group": "NH₂(Si)", "length_ang": 1.85, "bond_order": 0.57, "charge": -0.97, "hydrogen_bonds_accepted": 0, "angle_from_the_leaving_atom": 105}, {"atoms": "Si2–O13", "group": "O(P)", "length_ang": 1.677, "bond_order": 0.68, "charge": -1.0, "hydrogen_bonds_accepted": 0, "angle_from_the_leaving_atom": 92}, {"atoms": "Si2–O19", "group": "OH₂", "length_ang": 3.009, "bond_order": 0.05, "charge": -0.81, "hydrogen_bonds_accepted": 1, "angle_from_the_leaving_atom": 66}]}, {"point": "intermediate 9", "what": "an adduct", "molecules": "Si₄H₁₅PN₆O₆ + 3 H₂O", "free_energy_at_25_C_kJ_per_mol": {"ωB97M-V": -12.0, "PBE0-D3(BJ)": -23.5, "r²SCAN-D4": -27.3, "LC-ωPBE-D3(BJ)": -32.0, "ωB97M-V in C-PCM": 9.1}, "energy_without_thermal_terms_by_ωB97M-V_kJ_per_mol": -101.0, "centre": "Si2", "centre's_charge": 1.74, "centre's_neighbours": [{"atoms": "Si2–N10", "group": "NH₂(Si), which leaves", "length_ang": 1.948, "bond_order": 0.5, "charge": -0.96, "hydrogen_bonds_accepted": 0}, {"atoms": "Si2–O1", "group": "OH", "length_ang": 1.713, "bond_order": 0.64, "charge": -0.94, "hydrogen_bonds_accepted": 0, "angle_from_the_leaving_atom": 171}, {"atoms": "Si2–N3", "group": "NH₂(Si)", "length_ang": 2.014, "bond_order": 0.44, "charge": -0.94, "hydrogen_bonds_accepted": 0, "angle_from_the_leaving_atom": 88}, {"atoms": "Si2–N11", "group": "NH₂(Si)", "length_ang": 1.96, "bond_order": 0.48, "charge": -0.95, "hydrogen_bonds_accepted": 0, "angle_from_the_leaving_atom": 94}, {"atoms": "Si2–O13", "group": "O(P)", "length_ang": 1.698, "bond_order": 0.63, "charge": -1.01, "hydrogen_bonds_accepted": 0, "angle_from_the_leaving_atom": 92}, {"atoms": "Si2–O19", "group": "OH₂", "length_ang": 1.903, "bond_order": 0.42, "charge": -0.71, "hydrogen_bonds_accepted": 0, "angle_from_the_leaving_atom": 84}]}, {"point": "saddle 12", "what": "Between the two ends of its descents, H35 moves from O19 to O20 and H41 moves from O20 to O17.", "unstable_mode_per_cm": "583i", "that_mode_mostly_changes": ["O20–H35", "O19–H35"], "free_energy_at_25_C_kJ_per_mol": {"ωB97M-V": -18.1, "PBE0-D3(BJ)": -32.5, "r²SCAN-D4": -38.2, "LC-ωPBE-D3(BJ)": -40.0, "ωB97M-V in C-PCM": 1.3}, "energy_without_thermal_terms_by_ωB97M-V_kJ_per_mol": -99.1, "note": "By ωB97M-V, with the thermal terms, it lies under a neighbouring minimum, and so is no barrier from that side.", "centre": "Si2", "centre's_charge": 1.74, "centre's_neighbours": [{"atoms": "Si2–N10", "group": "NH₂(Si), which leaves", "length_ang": 1.956, "bond_order": 0.49, "charge": -0.96, "hydrogen_bonds_accepted": 0}, {"atoms": "Si2–O1", "group": "OH", "length_ang": 1.718, "bond_order": 0.63, "charge": -0.94, "hydrogen_bonds_accepted": 0, "angle_from_the_leaving_atom": 172}, {"atoms": "Si2–N3", "group": "NH₂(Si)", "length_ang": 2.022, "bond_order": 0.43, "charge": -0.94, "hydrogen_bonds_accepted": 0, "angle_from_the_leaving_atom": 89}, {"atoms": "Si2–N11", "group": "NH₂(Si)", "length_ang": 1.981, "bond_order": 0.47, "charge": -0.95, "hydrogen_bonds_accepted": 0, "angle_from_the_leaving_atom": 93}, {"atoms": "Si2–O13", "group": "O(P)", "length_ang": 1.707, "bond_order": 0.62, "charge": -1.01, "hydrogen_bonds_accepted": 0, "angle_from_the_leaving_atom": 92}, {"atoms": "Si2–O19", "group": "OH₂", "length_ang": 1.843, "bond_order": 0.47, "charge": -0.76, "hydrogen_bonds_accepted": 0, "angle_from_the_leaving_atom": 85}], "other_changing_bonds": [{"atoms": "O17–H41", "length_ang": 1.452, "bond_order": 0.24}, {"atoms": "O19–H35", "length_ang": 1.175, "bond_order": 0.45}, {"atoms": "O20–H35", "length_ang": 1.245, "bond_order": 0.39}, {"atoms": "O20–H41", "length_ang": 1.055, "bond_order": 0.6}]}, {"point": "intermediate 10", "what": "an adduct", "molecules": "Si₄H₁₅PN₆O₆ + 3 H₂O", "free_energy_at_25_C_kJ_per_mol": {"ωB97M-V": -59.2, "PBE0-D3(BJ)": -64.3, "r²SCAN-D4": -66.8, "LC-ωPBE-D3(BJ)": -74.2, "ωB97M-V in C-PCM": -50.6}, "energy_without_thermal_terms_by_ωB97M-V_kJ_per_mol": -147.1, "centre": "Si2", "centre's_charge": 1.74, "centre's_neighbours": [{"atoms": "Si2–N10", "group": "NH₂(Si), which leaves", "length_ang": 1.969, "bond_order": 0.47, "charge": -0.96, "hydrogen_bonds_accepted": 0}, {"atoms": "Si2–O1", "group": "OH", "length_ang": 1.723, "bond_order": 0.63, "charge": -0.94, "hydrogen_bonds_accepted": 0, "angle_from_the_leaving_atom": 175}, {"atoms": "Si2–N3", "group": "NH₂(Si)", "length_ang": 2.037, "bond_order": 0.41, "charge": -0.95, "hydrogen_bonds_accepted": 0, "angle_from_the_leaving_atom": 90}, {"atoms": "Si2–N11", "group": "NH₂(Si)", "length_ang": 2.025, "bond_order": 0.44, "charge": -0.95, "hydrogen_bonds_accepted": 0, "angle_from_the_leaving_atom": 91}, {"atoms": "Si2–O13", "group": "O(P)", "length_ang": 1.742, "bond_order": 0.57, "charge": -0.99, "hydrogen_bonds_accepted": 0, "angle_from_the_leaving_atom": 92}, {"atoms": "Si2–O19", "group": "OH", "length_ang": 1.746, "bond_order": 0.59, "charge": -0.89, "hydrogen_bonds_accepted": 1, "angle_from_the_leaving_atom": 85}]}, {"point": "saddle 13", "what": "Between the two ends of its descents, H36 moves from N3 to O18 and H38 moves from O18 to O19.", "unstable_mode_per_cm": "1217i", "that_mode_mostly_changes": ["N3–H36", "O18–H36"], "free_energy_at_25_C_kJ_per_mol": {"ωB97M-V": 14.1, "PBE0-D3(BJ)": -3.4, "r²SCAN-D4": -10.9, "LC-ωPBE-D3(BJ)": -9.8, "ωB97M-V in C-PCM": 22.9}, "energy_without_thermal_terms_by_ωB97M-V_kJ_per_mol": -55.8, "centre": "Si2", "centre's_charge": 1.72, "centre's_neighbours": [{"atoms": "Si2–N10", "group": "NH₂(Si), which leaves", "length_ang": 1.978, "bond_order": 0.47, "charge": -0.94, "hydrogen_bonds_accepted": 0}, {"atoms": "Si2–O1", "group": "OH", "length_ang": 1.745, "bond_order": 0.59, "charge": -0.88, "hydrogen_bonds_accepted": 1, "angle_from_the_leaving_atom": 87}, {"atoms": "Si2–N3", "group": "NH₂(Si)", "length_ang": 1.915, "bond_order": 0.54, "charge": -1.06, "hydrogen_bonds_accepted": 0, "angle_from_the_leaving_atom": 92}, {"atoms": "Si2–N11", "group": "NH₂(Si)", "length_ang": 2.004, "bond_order": 0.45, "charge": -0.95, "hydrogen_bonds_accepted": 0, "angle_from_the_leaving_atom": 91}, {"atoms": "Si2–O13", "group": "O(P)", "length_ang": 1.755, "bond_order": 0.56, "charge": -1.0, "hydrogen_bonds_accepted": 0, "angle_from_the_leaving_atom": 89}, {"atoms": "Si2–O19", "group": "OH₂", "length_ang": 1.802, "bond_order": 0.51, "charge": -0.75, "hydrogen_bonds_accepted": 0, "angle_from_the_leaving_atom": 178}], "other_changing_bonds": [{"atoms": "N3–H36", "length_ang": 1.271, "bond_order": 0.45}, {"atoms": "O18–H36", "length_ang": 1.249, "bond_order": 0.4}, {"atoms": "O18–H38", "length_ang": 1.358, "bond_order": 0.3}, {"atoms": "O19–H38", "length_ang": 1.096, "bond_order": 0.54}]}, "intermediate 3", "saddle 4", "intermediate 4", "saddle 5", "intermediate 5", "saddle 6", "the products' complex"], "barrier_at_25_C_kJ_per_mol": {"ωB97M-V": 73.4, "PBE0-D3(BJ)": 61.0, "r²SCAN-D4": 59.4, "LC-ωPBE-D3(BJ)": 65.4, "ωB97M-V in C-PCM": 73.5}}, "net_reaction": {"about": "That bond's reaction with the neutral reagent, between separate molecules in the continuum with no explicit water, each at 1 mol/L but for water, which is pure. Against eight measured equilibria, ωB97M-V's net reactions are 28 kJ/mol (109%) too favourable for the four in which HF replaces a borate's OH, and 6 (47%) off on average for the rest.", "smiles": "O + O[Si]12N[SiH]3N[SiH](N[SiH](N3)N1)N2 >> N[SiH]1N[SiH]2N[SiH](N1)N[Si](O)(O)N2", "free_energy_at_25_C_kJ_per_mol": {"ωB97M-V": -84.5, "PBE0-D3(BJ)": -87.7, "r²SCAN-D4": -95.3, "LC-ωPBE-D3(BJ)": -83.0, "CCSD(T)": -85.6, "ωB97M-V in C-PCM": -86.7}, "energy_without_thermal_terms_by_ωB97M-V_kJ_per_mol": -116.7}, "other_saddles_or_held_points": {"about": "These are the structures' own B3LYP-D4 energies, with no thermal terms, above the reactants' complex. None is on the paths above.", "list": [{"between": ["the products' complex", "intermediate 4"], "is_a_saddle": true, "energy_kJ_per_mol": 39.3, "changing_bonds_ang": ["Si–N 2.66", "Si–O 1.84"]}]}, "starts_in_the_search": 9610, "doubts": ["Some of these results are doubtful; see the notes after them."], "series": ["SiR with three bridges to the cage Si₄(NH)₆, in which what changes is the group R on the centre", "Si(OH)–NH at a corner of the cage Si₄(NH)₆, whose other corners bear H with each etchant"], "structures_ang": {"the separate cluster": ["O -0.471 0.490 3.130", "Si -0.178 0.280 1.530", "N -0.649 1.654 0.571", "Si -0.497 1.411 -1.148", "N 1.178 1.017 -1.428", "Si 1.766 -0.372 -0.566", "N 0.740 -1.706 -1.033", "Si -0.952 -1.467 -0.688", "N -1.400 -0.021 -1.558", "N -1.098 -1.107 1.015", "N 1.479 -0.026 1.129", "H -0.123 1.284 3.564", "H -1.540 2.064 0.862", "H -0.935 2.589 -1.921", "H 1.811 1.819 -1.364", "H 3.190 -0.665 -0.810", "H 1.114 -2.621 -0.771", "H -1.772 -2.630 -1.077", "H -1.519 -0.163 -2.565", "H -2.061 -1.134 1.363", "H 1.919 -0.696 1.766"], "the reactants' complex": ["O -1.954 1.592 2.056", "Si -0.374 1.464 1.806", "N 0.278 -0.095 1.547", "Si 1.981 -0.206 1.227", "N 2.791 0.708 2.453", "Si 2.301 2.360 2.662", "N 2.549 3.104 1.098", "Si 1.789 2.362 -0.241", "N 2.206 0.679 -0.285", "N -0.008 2.283 0.157", "N 0.574 2.303 2.949", "O -3.480 0.759 0.132", "O 0.728 -0.558 -2.338", "P -0.843 -0.685 -2.061", "O -0.944 -1.635 -0.768", "O -1.443 -1.349 -3.263", "O -1.406 0.648 -1.636", "O -3.369 -1.970 0.581", "O -0.551 -3.858 -3.763", "O 0.109 -3.999 -1.130", "H -2.602 1.280 1.335", "H -0.297 -0.699 0.945", "H 2.459 -1.590 1.107", "H 2.928 0.204 3.333", "H 3.002 3.080 3.734", "H 2.650 4.121 1.085", "H 1.964 3.072 -1.512", "H 3.135 0.534 -0.699", "H -0.404 3.233 0.139", "H 0.147 3.148 3.337", "H -2.806 0.742 -0.593", "H -2.526 -1.949 0.076", "H 1.246 -0.127 -1.602", "H -0.508 -2.544 -0.877", "H -0.526 1.740 -0.585", "H -3.616 -0.197 0.331", "H -3.963 -2.525 0.054", "H -0.921 -2.942 -3.649", "H -1.309 -4.413 -4.000", "H -0.063 -4.075 -2.106", "H 1.075 -4.000 -1.038"], "saddle 1": ["O -0.082 -2.156 0.988", "Si 0.542 -0.755 0.438", "N 1.863 -0.017 1.257", "Si 2.722 1.235 0.415", "N 3.416 0.505 -1.007", "Si 2.322 -0.213 -2.110", "N 1.106 0.912 -2.537", "Si 0.275 1.686 -1.222", "N 1.520 2.361 -0.192", "N -0.499 0.418 -0.302", "N 1.401 -1.437 -1.066", "O -3.363 -1.982 0.662", "O -0.683 -0.256 2.629", "P -1.916 0.538 3.003", "O -2.063 1.751 1.951", "O -2.001 1.043 4.409", "O -3.236 -0.300 2.694", "O -0.510 -2.822 -2.742", "O -2.450 -1.057 -1.739", "O 0.015 3.402 2.009", "H -0.579 -1.971 1.810", "H 1.649 0.186 2.236", "H 3.727 1.891 1.263", "H 4.309 0.022 -0.886", "H 2.933 -0.943 -3.226", "H 0.556 0.689 -3.370", "H -0.692 2.695 -1.676", "H 1.940 3.208 -0.591", "H -3.053 -1.668 -0.229", "H 0.700 -1.942 -1.653", "H -3.218 -0.895 1.883", "H -2.778 -2.725 0.875", "H -1.167 0.808 0.376", "H 2.047 -2.169 -0.739", "H -1.897 -1.747 -2.163", "H -0.592 -3.769 -2.551", "H -0.303 -2.774 -3.689", "H 0.513 3.259 2.828", "H -1.778 -0.466 -1.320", "H 0.600 3.059 1.286", "H -1.296 2.399 1.999"], "intermediate 1": ["O -0.085 -2.645 0.333", "Si 0.259 -1.018 0.193", "N 1.701 -0.282 0.836", "Si 2.579 0.903 -0.064", "N 3.386 0.151 -1.410", "Si 2.345 -0.662 -2.510", "N 1.157 0.431 -3.104", "Si 0.221 1.213 -1.872", "N 1.393 1.968 -0.808", "N -0.621 0.017 -0.925", "N 1.393 -1.760 -1.451", "O -3.660 -2.204 0.191", "O -0.731 -0.671 1.625", "P -1.854 0.160 2.277", "O -2.149 1.398 1.341", "O -1.533 0.551 3.679", "O -3.176 -0.684 2.226", "O 0.803 2.021 3.651", "O -2.464 -1.654 -2.205", "O -0.188 3.055 1.293", "H -0.686 -2.837 1.068", "H 1.587 -0.030 1.820", "H 3.514 1.642 0.800", "H 4.283 -0.302 -1.222", "H 3.055 -1.401 -3.567", "H 0.678 0.163 -3.966", "H -0.730 2.189 -2.430", "H 1.839 2.776 -1.257", "H -3.220 -2.021 -0.681", "H 0.701 -2.294 -1.987", "H -3.329 -1.252 1.391", "H -3.402 -3.111 0.419", "H -1.410 0.463 -0.446", "H 1.990 -2.463 -1.003", "H -2.028 -2.440 -2.567", "H -0.018 1.487 3.782", "H 0.850 2.612 4.417", "H 0.264 2.796 2.133", "H -1.726 -1.076 -1.873", "H 0.401 2.719 0.567", "H -1.387 2.092 1.307"], "saddle 2": ["O -0.612 1.356 1.240", "Si 0.206 0.250 0.327", "N 0.558 -1.398 0.800", "Si 0.575 -2.643 -0.426", "N -1.088 -2.976 -0.785", "Si -1.979 -1.660 -1.437", "N -1.175 -1.068 -2.842", "Si 0.483 -0.627 -2.612", "N 1.275 -1.977 -1.881", "N 0.515 0.674 -1.393", "N -1.726 -0.393 -0.199", "O -2.684 2.117 -1.464", "O 1.802 0.809 0.907", "P 2.980 1.669 0.389", "O 2.742 1.842 -1.140", "O 3.178 2.933 1.150", "O 4.309 0.802 0.578", "O -1.301 -2.227 2.810", "O -2.435 0.325 3.150", "O 0.804 3.287 2.522", "H -0.064 2.036 1.714", "H 1.431 -1.419 1.335", "H 1.321 -3.822 0.040", "H -1.258 -3.881 -1.230", "H -3.402 -1.944 -1.680", "H -1.710 -0.550 -3.540", "H 1.123 -0.155 -3.849", "H 2.297 -1.936 -1.899", "H 4.309 -0.045 0.099", "H -2.170 0.484 -0.520", "H -2.100 2.813 -1.126", "H -2.429 2.025 -2.395", "H -0.131 1.424 -1.673", "H -2.180 -0.635 0.688", "H -2.096 -0.597 3.112", "H -0.639 -1.970 2.119", "H -0.769 -2.493 3.575", "H 0.432 4.161 2.333", "H -1.851 0.796 2.520", "H 1.681 3.274 2.070", "H 1.776 1.340 -1.385"], "intermediate 2": ["O -1.054 1.437 2.043", "Si -0.383 0.295 1.069", "N -0.001 -1.339 1.490", "Si -0.312 -2.661 0.413", "N -2.024 -2.951 0.427", "Si -3.004 -1.652 -0.112", "N -2.501 -1.160 -1.690", "Si -0.826 -0.839 -1.877", "N 0.064 -2.142 -1.219", "N -0.508 0.605 -0.760", "N -2.452 -0.317 0.931", "O 0.575 3.422 2.922", "O 1.233 0.877 1.212", "P 2.373 1.681 0.486", "O 2.110 1.635 -1.009", "O 2.519 3.048 1.095", "O 3.700 0.870 0.847", "O 2.591 -0.689 -2.279", "O -2.911 2.196 -0.761", "O 3.493 -1.674 0.088", "H -0.439 2.144 2.371", "H 0.940 -1.392 1.886", "H 0.476 -3.844 0.790", "H -2.309 -3.881 0.109", "H -4.452 -1.900 -0.044", "H -3.154 -0.646 -2.284", "H -0.441 -0.414 -3.226", "H 1.062 -2.079 -1.442", "H 3.668 -0.100 0.592", "H -2.917 0.561 0.667", "H 0.171 4.290 2.772", "H 1.318 3.362 2.262", "H -1.265 1.303 -0.911", "H -2.679 -0.475 1.918", "H -3.466 2.197 -1.557", "H 2.461 0.211 -1.875", "H 3.245 -0.569 -2.983", "H 3.230 -1.462 -0.843", "H -2.856 3.127 -0.496", "H 4.339 -2.142 0.020", "H 0.386 1.067 -1.044"], "saddle 3": ["O 1.894 -0.117 -1.759", "Si 0.700 -0.396 -0.542", "N 1.252 -2.013 -0.167", "Si 1.480 -2.665 1.410", "N -0.068 -2.765 2.207", "Si -0.924 -1.279 2.262", "N 0.044 -0.091 3.051", "Si 1.660 0.081 2.494", "N 2.372 -1.465 2.321", "N 1.499 0.687 0.779", "N -0.958 -0.704 0.550", "O -2.706 -0.391 -3.590", "O -0.329 0.663 -1.364", "P -0.347 1.994 -2.218", "O -0.909 3.102 -1.356", "O 1.205 2.304 -2.482", "O -1.068 1.741 -3.512", "O -2.507 1.842 0.579", "O -0.825 -1.973 -2.327", "O 0.387 3.277 1.009", "H 2.751 -0.550 -1.644", "H 1.906 -2.382 -0.858", "H 2.177 -3.960 1.374", "H -0.637 -3.588 1.993", "H -2.292 -1.370 2.791", "H -0.437 0.730 3.426", "H 2.445 1.057 3.259", "H 2.808 -1.815 3.179", "H 2.436 0.906 0.414", "H -1.470 -1.365 -0.049", "H -2.145 0.430 -3.565", "H -3.480 -0.183 -3.046", "H 1.025 1.625 0.826", "H -1.502 0.178 0.499", "H 1.729 1.463 -2.359", "H -3.403 1.714 0.236", "H -2.034 2.335 -0.130", "H -1.568 -1.480 -2.750", "H -1.209 -2.806 -2.017", "H -0.071 3.321 0.129", "H 1.120 3.907 0.946"], "intermediate 3": ["O 1.339 -0.834 -2.028", "Si 0.263 -0.756 -0.693", "N 0.771 -2.369 -0.106", "Si 1.147 -2.884 1.479", "N -0.248 -2.613 2.497", "Si -0.818 -0.997 2.516", "N 0.466 0.053 2.973", "Si 1.959 -0.146 2.133", "N 2.377 -1.806 2.103", "N 1.574 0.264 0.420", "N -1.129 -0.595 0.780", "O 0.507 3.059 0.897", "O -0.464 0.747 -1.200", "P -0.345 1.908 -2.246", "O -1.610 2.723 -2.141", "O 0.913 2.788 -1.761", "O 0.039 1.368 -3.604", "O -1.421 -0.800 -4.134", "O -1.183 -1.618 -1.681", "O -2.145 2.467 0.566", "H 1.143 -0.198 -2.736", "H 1.383 -2.791 -0.806", "H 1.594 -4.288 1.535", "H -0.976 -3.331 2.464", "H -2.051 -0.789 3.290", "H 0.207 0.992 3.282", "H 3.011 0.749 2.640", "H 2.861 -2.130 2.944", "H 2.421 0.231 -0.158", "H -1.900 -1.172 0.427", "H -0.474 2.935 0.926", "H 0.695 3.870 1.392", "H 1.281 1.251 0.420", "H -1.473 0.372 0.696", "H 0.828 3.055 -0.807", "H -2.324 -0.533 -4.365", "H -0.904 0.050 -4.048", "H -1.054 -2.580 -1.687", "H -1.323 -1.319 -2.644", "H -2.840 3.065 0.879", "H -2.095 2.602 -0.414"], "saddle 4": ["O 1.133 0.230 -1.840", "Si -0.069 -0.386 -0.723", "N 0.961 -1.771 -0.207", "Si 1.426 -2.283 1.345", "N -0.016 -2.649 2.260", "Si -1.149 -1.370 2.370", "N -0.357 -0.021 3.081", "Si 1.128 0.470 2.356", "N 2.161 -0.892 2.136", "N 0.658 0.943 0.698", "N -1.489 -0.874 0.654", "O -2.101 -0.523 -3.865", "O -1.206 0.914 -1.143", "P -1.292 2.205 -2.024", "O -1.900 3.345 -1.256", "O 0.231 2.565 -2.363", "O -2.027 1.874 -3.322", "O 3.632 0.139 -0.308", "O -0.935 -1.391 -1.917", "O -1.398 2.986 1.375", "H 2.043 0.160 -1.489", "H 1.673 -1.956 -0.915", "H 2.364 -3.420 1.330", "H -0.415 -3.576 2.093", "H -2.418 -1.725 3.022", "H -0.945 0.700 3.503", "H 1.763 1.583 3.077", "H 2.735 -1.111 2.955", "H 1.425 1.419 0.214", "H -1.997 -1.625 0.174", "H -2.104 0.542 -3.666", "H -3.023 -0.830 -3.848", "H -0.075 1.667 0.808", "H -2.136 -0.077 0.638", "H 0.779 1.716 -2.260", "H 3.315 -0.264 0.529", "H 4.320 -0.464 -0.628", "H -0.547 -2.272 -2.015", "H -1.574 -0.961 -2.983", "H -0.967 3.779 1.725", "H -1.607 3.202 0.429"], "intermediate 4": ["O 1.083 0.172 -1.828", "Si -0.113 -0.451 -0.696", "N 0.943 -1.808 -0.166", "Si 1.434 -2.290 1.387", "N 0.005 -2.640 2.330", "Si -1.123 -1.357 2.443", "N -0.316 -0.002 3.124", "Si 1.156 0.478 2.364", "N 2.183 -0.888 2.144", "N 0.650 0.926 0.713", "N -1.500 -0.884 0.727", "O -1.840 -0.451 -4.169", "O -1.239 0.910 -1.088", "P -1.307 2.174 -1.972", "O -1.754 3.399 -1.249", "O 0.126 2.343 -2.610", "O -2.320 1.891 -3.150", "O 3.571 0.165 -0.336", "O -1.003 -1.404 -1.855", "O -1.419 2.986 1.437", "H 1.995 0.151 -1.472", "H 1.640 -2.004 -0.885", "H 2.371 -3.428 1.379", "H -0.400 -3.566 2.177", "H -2.381 -1.702 3.122", "H -0.894 0.726 3.549", "H 1.807 1.597 3.063", "H 2.775 -1.096 2.953", "H 1.401 1.402 0.204", "H -2.029 -1.637 0.273", "H -2.173 0.996 -3.612", "H -2.645 -0.929 -4.421", "H -0.086 1.641 0.829", "H -2.139 -0.081 0.714", "H 0.683 1.497 -2.381", "H 3.298 -0.262 0.505", "H 4.298 -0.381 -0.669", "H -0.656 -2.306 -1.890", "H -1.526 -0.880 -3.318", "H -0.986 3.756 1.834", "H -1.572 3.236 0.494"], "saddle 5": ["O 2.028 -1.461 -1.740", "Si 0.613 -1.470 -0.790", "N 0.886 -2.913 0.150", "Si 0.711 -3.058 1.851", "N -0.921 -2.577 2.249", "Si -1.359 -0.978 1.820", "N -0.254 0.134 2.519", "Si 1.405 -0.216 2.224", "N 1.732 -1.856 2.604", "N 1.561 -0.163 0.428", "N -1.033 -0.845 0.029", "O 1.333 4.104 0.138", "O 0.585 0.916 -1.934", "P -0.513 1.948 -1.949", "O -1.446 1.845 -0.756", "O 0.074 3.420 -2.086", "O -1.347 1.882 -3.304", "O -2.378 -0.542 -3.404", "O -0.409 -1.889 -2.111", "O -0.681 2.928 1.569", "H 2.043 -0.717 -2.360", "H 1.628 -3.489 -0.253", "H 1.027 -4.411 2.339", "H -1.646 -3.282 2.092", "H -2.776 -0.654 2.037", "H -0.514 1.126 2.422", "H 2.318 0.753 2.849", "H 1.966 -2.030 3.584", "H 2.539 -0.300 0.151", "H -1.760 -1.362 -0.480", "H 2.149 3.597 0.266", "H 0.681 3.716 0.776", "H 1.313 0.758 0.043", "H -1.190 0.152 -0.252", "H 0.602 3.703 -1.276", "H -3.192 -0.596 -2.881", "H -1.792 0.983 -3.405", "H 0.102 -2.214 -2.866", "H -1.699 -1.049 -2.885", "H -1.350 3.559 1.874", "H -1.037 2.545 0.720"], "intermediate 5": ["O 1.410 -1.144 -2.127", "Si 0.592 -1.797 -0.831", "N 1.155 -3.095 0.168", "Si 0.999 -3.092 1.893", "N -0.618 -2.538 2.298", "Si -1.064 -0.963 1.794", "N 0.116 0.160 2.326", "Si 1.747 -0.264 1.969", "N 2.063 -1.864 2.505", "N 1.780 -0.463 0.191", "N -0.888 -0.934 -0.046", "O -0.058 5.111 0.258", "O 1.337 2.003 -1.206", "P -0.057 2.220 -1.724", "O -1.157 1.688 -0.820", "O -0.296 3.768 -2.035", "O -0.243 1.619 -3.186", "O -1.578 -0.667 -3.452", "O -0.429 -2.694 -1.908", "O -1.015 2.894 1.595", "H 1.137 -1.509 -2.982", "H 0.984 -4.012 -0.248", "H 1.256 -4.425 2.459", "H -1.359 -3.241 2.235", "H -2.455 -0.593 2.083", "H -0.156 1.150 2.254", "H 2.709 0.746 2.432", "H 2.294 -1.954 3.497", "H 2.718 -0.746 -0.113", "H -1.721 -1.362 -0.468", "H -0.424 4.407 0.851", "H -0.671 5.858 0.338", "H 1.617 0.454 -0.283", "H -0.946 0.078 -0.352", "H -0.191 4.340 -1.217", "H -2.497 -0.545 -3.168", "H -0.733 0.743 -3.231", "H -1.046 -3.322 -1.505", "H -1.256 -1.452 -2.948", "H -1.899 3.006 1.976", "H -1.156 2.431 0.727"], "saddle 6": ["O 1.328 -1.146 -2.050", "Si 0.452 -1.916 -0.890", "N 1.094 -3.108 0.154", "Si 0.980 -3.110 1.883", "N -0.630 -2.548 2.284", "Si -1.039 -0.957 1.802", "N 0.134 0.139 2.377", "Si 1.790 -0.278 2.069", "N 2.056 -1.917 2.535", "N 1.897 -0.353 0.328", "N -0.872 -0.950 -0.052", "O -0.156 5.154 0.159", "O 1.446 2.131 -1.329", "P 0.016 2.224 -1.770", "O -1.001 1.642 -0.801", "O -0.368 3.742 -2.100", "O -0.192 1.564 -3.205", "O -1.703 -0.621 -3.434", "O -0.540 -2.760 -1.969", "O -0.949 2.922 1.578", "H 1.085 -1.391 -2.956", "H 1.292 -4.005 -0.293", "H 1.238 -4.458 2.413", "H -1.375 -3.237 2.153", "H -2.433 -0.571 2.057", "H -0.127 1.132 2.322", "H 2.704 0.661 2.746", "H 2.302 -2.059 3.517", "H 2.788 -0.708 -0.024", "H -1.755 -1.301 -0.448", "H -0.467 4.448 0.779", "H -0.803 5.871 0.241", "H 1.712 0.532 -0.168", "H -0.852 0.069 -0.364", "H -0.282 4.338 -1.298", "H -2.590 -0.460 -3.078", "H -0.758 0.737 -3.226", "H -1.137 -3.428 -1.602", "H -1.397 -1.443 -2.991", "H -1.848 2.995 1.931", "H -1.042 2.425 0.722"], "the products' complex": ["O -0.371 0.430 2.332", "Si 0.594 1.622 1.725", "N 0.529 1.673 0.012", "Si 1.617 0.929 -1.103", "N 3.185 1.124 -0.401", "Si 3.363 0.460 1.186", "N 2.974 -1.238 1.023", "Si 1.767 -1.898 0.012", "N 1.354 -0.794 -1.216", "N 0.255 -2.125 1.057", "N 2.219 1.316 2.165", "O -2.887 2.965 1.672", "O -4.238 -0.600 -0.779", "P -2.730 -0.371 -0.261", "O -2.059 -1.708 -0.428", "O -2.110 0.726 -1.228", "O -2.745 0.230 1.120", "O -1.209 -2.667 -2.805", "O -1.360 -0.081 -3.603", "O -0.025 2.999 2.404", "H -1.288 0.357 1.946", "H -0.433 1.672 -0.347", "H 1.475 1.503 -2.453", "H 3.946 0.868 -1.035", "H 4.713 0.585 1.758", "H 3.288 -1.849 1.781", "H 2.033 -3.268 -0.453", "H 0.638 -1.109 -1.874", "H 0.268 -2.983 1.621", "H 2.424 1.344 3.165", "H -2.906 2.011 1.431", "H -1.973 3.109 1.980", "H -4.805 0.186 -0.705", "H -0.626 -2.120 0.484", "H -1.832 0.415 -2.150", "H -1.500 -2.381 -1.901", "H -0.355 -3.108 -2.678", "H -1.187 -1.043 -3.441", "H -0.507 0.299 -3.863", "H 0.371 3.844 2.141", "H 0.133 -1.324 1.710"], "saddle 7": ["O 1.284 2.164 1.138", "Si -0.048 1.286 0.926", "N -0.382 0.594 -0.604", "Si -1.972 0.003 -0.911", "N -2.428 -0.965 0.484", "Si -2.368 -0.177 2.052", "N -3.420 1.203 1.909", "Si -3.086 2.256 0.601", "N -3.061 1.370 -0.861", "N -1.304 2.713 0.884", "N -0.752 0.425 2.244", "O 0.503 -3.031 -1.989", "O 2.839 -2.120 -2.761", "P 3.305 -0.688 -2.242", "O 1.990 0.250 -2.408", "O 3.547 -0.712 -0.753", "O 4.411 -0.223 -3.129", "O -0.234 -2.742 0.608", "O 3.797 1.587 0.616", "O 1.605 -0.694 1.156", "H 2.223 1.852 0.971", "H 0.403 0.289 -1.188", "H -2.066 -0.736 -2.178", "H -3.312 -1.463 0.335", "H -2.758 -1.076 3.148", "H -3.702 1.654 2.783", "H -3.864 3.500 0.575", "H -3.119 1.930 -1.716", "H -1.218 3.234 1.768", "H -0.107 -0.222 2.700", "H 0.247 -2.982 -1.033", "H -0.399 -3.532 1.144", "H 1.965 -2.462 -2.392", "H 1.728 0.398 -3.332", "H -0.989 3.368 0.156", "H 0.399 -3.962 -2.237", "H -1.082 -2.224 0.602", "H 3.801 0.743 0.090", "H 4.328 1.401 1.405", "H 1.019 -1.466 1.004", "H 2.277 -0.741 0.436"], "intermediate 6": ["O 0.519 1.199 -3.042", "Si 0.509 0.449 -1.560", "N 1.880 0.302 -0.501", "Si 2.111 -1.126 0.443", "N 0.541 -1.598 1.096", "Si -0.745 -1.876 -0.071", "N -0.144 -3.127 -1.110", "Si 1.378 -2.792 -1.831", "N 2.534 -2.444 -0.611", "N 1.105 -1.187 -2.633", "N -0.917 -0.409 -0.992", "O 0.014 2.065 -0.774", "O -1.420 2.250 3.789", "P -1.066 1.496 2.436", "O -0.574 0.072 2.968", "O 0.091 2.181 1.732", "O -2.333 1.368 1.635", "O 0.631 2.696 5.414", "O -2.519 2.712 -0.687", "O -2.414 -1.167 -3.340", "H 0.350 2.152 -3.028", "H 2.142 1.164 -0.020", "H 3.106 -0.912 1.505", "H 0.646 -2.411 1.716", "H -2.013 -2.238 0.580", "H -0.822 -3.629 -1.686", "H 1.815 -3.791 -2.817", "H 3.515 -2.515 -0.890", "H 1.961 -0.867 -3.102", "H -1.590 0.219 -0.546", "H 0.099 2.109 0.265", "H -0.934 2.371 -0.933", "H 0.409 -1.273 -3.383", "H -0.119 -0.496 2.269", "H 1.022 1.859 5.713", "H 1.351 3.147 4.943", "H -0.637 2.412 4.394", "H -3.110 2.221 -1.278", "H -2.553 2.230 0.186", "H -1.902 -0.906 -2.537", "H -1.916 -1.912 -3.708"], "saddle 8": ["O 0.511 1.134 -3.055", "Si 0.465 0.464 -1.528", "N 1.849 0.297 -0.483", "Si 2.097 -1.128 0.457", "N 0.525 -1.619 1.102", "Si -0.743 -1.928 -0.081", "N -0.110 -3.180 -1.096", "Si 1.414 -2.824 -1.811", "N 2.550 -2.450 -0.576", "N 1.128 -1.242 -2.621", "N -0.936 -0.467 -1.004", "O -0.038 2.009 -0.780", "O -1.400 2.264 3.718", "P -1.107 1.459 2.394", "O -0.532 0.083 2.933", "O 0.018 2.177 1.623", "O -2.375 1.289 1.619", "O 0.661 2.719 5.283", "O -2.664 2.588 -0.757", "O -2.378 -1.270 -3.364", "H 0.320 2.084 -3.074", "H 2.091 1.158 0.010", "H 3.075 -0.895 1.531", "H 0.637 -2.430 1.723", "H -2.010 -2.307 0.564", "H -0.775 -3.700 -1.672", "H 1.878 -3.846 -2.761", "H 3.536 -2.514 -0.838", "H 1.980 -0.893 -3.072", "H -1.642 0.136 -0.575", "H 0.011 2.091 0.441", "H -0.963 2.318 -0.975", "H 0.437 -1.325 -3.374", "H -0.108 -0.517 2.227", "H 1.070 1.885 5.567", "H 1.365 3.186 4.804", "H -0.600 2.432 4.308", "H -2.895 3.518 -0.614", "H -2.649 2.178 0.146", "H -1.873 -0.994 -2.561", "H -1.819 -1.944 -3.778"], "saddle 9": ["O -0.265 -3.208 -0.030", "Si 0.030 -1.577 -0.151", "N -0.158 -2.041 -2.192", "Si 0.174 -0.841 -3.483", "N 1.773 -0.304 -3.153", "Si 2.048 0.323 -1.564", "N 0.837 1.516 -1.283", "Si -0.826 1.025 -1.475", "N -0.966 0.374 -3.077", "N -1.125 -0.288 -0.360", "N 1.716 -0.980 -0.377", "O -2.724 0.411 2.917", "O 0.050 -1.463 1.627", "P 0.726 -0.479 2.632", "O 2.060 -0.052 1.948", "O -0.178 0.834 2.637", "O 0.873 -1.056 3.991", "O 0.232 3.229 1.276", "O -3.673 -1.049 0.758", "O 2.977 2.596 1.531", "H -0.294 -3.518 0.888", "H 0.455 -2.857 -2.297", "H 0.026 -1.402 -4.834", "H 2.557 -0.746 -3.636", "H 3.429 0.787 -1.373", "H 1.001 2.129 -0.479", "H -1.754 2.137 -1.223", "H -1.159 1.065 -3.805", "H -1.320 0.125 0.555", "H 2.023 -0.443 0.873", "H -1.170 0.663 2.793", "H -2.926 -0.101 3.716", "H -2.944 -0.874 0.122", "H 2.374 -1.762 -0.485", "H -3.092 -0.120 2.166", "H -1.111 -2.415 -2.266", "H -0.093 3.957 1.825", "H 0.031 2.412 1.784", "H -4.464 -0.665 0.350", "H 2.763 1.664 1.738", "H 2.089 2.993 1.417"], "intermediate 7": ["O -0.171 -2.682 0.426", "Si 0.126 -1.096 0.033", "N -0.651 -1.782 -1.803", "Si -0.764 -0.774 -3.282", "N 0.869 -0.287 -3.550", "Si 1.638 0.546 -2.267", "N 0.605 1.779 -1.698", "Si -1.052 1.363 -1.319", "N -1.691 0.545 -2.706", "N -1.013 0.214 -0.008", "N 1.708 -0.691 -0.873", "O 3.384 1.028 0.803", "O 0.835 -0.762 1.557", "P 0.806 0.214 2.801", "O 2.215 0.413 3.280", "O 0.017 1.451 2.428", "O 0.030 -0.603 3.932", "O 1.455 3.097 0.821", "O -3.456 -0.871 0.897", "O -2.488 -1.257 3.432", "H 0.079 -2.891 1.339", "H -0.112 -2.634 -1.995", "H -1.334 -1.493 -4.429", "H 1.448 -0.802 -4.215", "H 3.027 0.935 -2.528", "H 1.027 2.399 -0.992", "H -1.827 2.553 -0.942", "H -2.124 1.142 -3.414", "H -0.912 0.747 0.873", "H 2.359 -0.279 -0.168", "H 3.150 0.734 1.713", "H 2.848 1.847 0.712", "H -2.648 -0.506 0.454", "H 2.164 -1.554 -1.202", "H -2.847 -1.126 2.517", "H -1.578 -2.120 -1.521", "H 1.638 3.937 1.265", "H 0.901 2.567 1.455", "H -3.637 -1.708 0.443", "H -3.098 -0.780 4.015", "H -0.927 -0.814 3.713"], "saddle 10": ["O -0.117 -2.781 -0.189", "Si 0.264 -1.182 -0.355", "N -0.398 -1.544 -2.277", "Si -0.500 -0.287 -3.568", "N 1.118 0.293 -3.676", "Si 1.809 0.920 -2.242", "N 0.710 1.984 -1.492", "Si -0.948 1.531 -1.321", "N -1.502 0.884 -2.820", "N -0.902 0.171 -0.173", "N 1.862 -0.550 -1.093", "O -2.196 -0.183 3.260", "O 0.892 -1.089 1.235", "P 1.265 0.188 2.140", "O 2.466 0.848 1.486", "O -0.021 1.078 1.993", "O 1.466 -0.290 3.554", "O -3.272 -1.047 0.899", "O -0.427 -1.993 4.438", "O 2.211 3.363 0.619", "H 0.074 -3.127 0.697", "H 0.182 -2.329 -2.603", "H -1.007 -0.831 -4.832", "H 1.743 -0.087 -4.390", "H 3.189 1.398 -2.356", "H 1.122 2.584 -0.755", "H -1.798 2.605 -0.795", "H -2.012 1.521 -3.436", "H -0.547 0.700 0.930", "H 2.444 -0.276 -0.279", "H -1.471 0.359 2.875", "H -1.705 -0.892 3.736", "H -1.847 -0.224 0.036", "H 2.364 -1.326 -1.550", "H -0.415 -1.983 5.406", "H -1.322 -1.965 -2.119", "H -4.124 -0.601 0.783", "H -2.956 -0.770 1.799", "H 0.313 -1.387 4.161", "H 1.685 3.862 1.261", "H 2.309 2.454 1.015"], "intermediate 8": ["O -0.227 -2.658 0.556", "Si 0.160 -1.111 0.125", "N -0.680 -1.765 -1.670", "Si -0.814 -0.782 -3.174", "N 0.814 -0.312 -3.472", "Si 1.632 0.507 -2.216", "N 0.626 1.742 -1.598", "Si -1.043 1.449 -1.306", "N -1.720 0.559 -2.604", "N -1.035 0.278 0.086", "N 1.707 -0.717 -0.819", "O 3.410 0.941 0.806", "O 0.846 -0.704 1.597", "P 0.746 0.350 2.826", "O 2.185 0.644 3.213", "O 0.017 1.568 2.224", "O -0.066 -0.332 3.916", "O 1.597 3.136 0.731", "O -3.414 -0.902 0.893", "O -2.310 -1.594 3.269", "H -0.005 -2.855 1.480", "H -0.158 -2.628 -1.868", "H -1.426 -1.519 -4.285", "H 1.362 -0.791 -4.190", "H 3.015 0.890 -2.507", "H 1.067 2.384 -0.916", "H -1.802 2.637 -0.909", "H -2.303 1.068 -3.273", "H -0.791 0.860 0.947", "H 2.379 -0.301 -0.128", "H 3.076 0.754 1.724", "H 2.999 1.813 0.632", "H -1.997 -0.119 0.275", "H 2.145 -1.589 -1.151", "H -3.054 -1.183 1.777", "H -1.608 -2.095 -1.378", "H 1.655 4.036 1.082", "H 1.005 2.625 1.354", "H -3.612 -1.726 0.424", "H -2.905 -1.463 4.022", "H -1.471 -1.096 3.507"], "saddle 11": ["O 0.047 -2.776 0.313", "Si 0.052 -1.126 0.078", "N -0.871 -1.668 -1.647", "Si -0.891 -0.699 -3.175", "N 0.770 -0.358 -3.454", "Si 1.634 0.472 -2.233", "N 0.707 1.801 -1.682", "Si -0.970 1.589 -1.373", "N -1.703 0.721 -2.658", "N -1.016 0.414 0.012", "N 1.626 -0.664 -0.777", "O 3.324 0.890 0.828", "O 0.518 -0.819 1.659", "P 0.624 0.301 2.829", "O 2.104 0.429 3.151", "O 0.028 1.576 2.202", "O -0.205 -0.223 3.990", "O 1.626 3.146 0.742", "O -2.818 -1.580 0.860", "O -2.512 -1.410 3.540", "H 0.331 -3.020 1.207", "H -0.468 -2.593 -1.840", "H -1.537 -1.426 -4.272", "H 1.295 -0.905 -4.138", "H 3.036 0.754 -2.548", "H 1.179 2.430 -1.013", "H -1.666 2.816 -0.977", "H -2.212 1.261 -3.361", "H -0.743 0.966 0.883", "H 2.258 -0.194 -0.070", "H 2.970 0.670 1.737", "H 2.942 1.782 0.682", "H -1.976 0.072 0.186", "H 2.108 -1.541 -1.021", "H -2.731 -1.545 1.850", "H -1.834 -1.873 -1.345", "H 1.788 3.994 1.179", "H 1.036 2.621 1.355", "H -3.013 -2.506 0.653", "H -3.194 -0.847 3.937", "H -1.643 -0.934 3.713"], "intermediate 9": ["O 0.311 -2.875 0.130", "Si -0.233 -1.251 0.158", "N -1.056 -1.705 -1.624", "Si -1.007 -0.689 -3.121", "N 0.656 -0.364 -3.388", "Si 1.513 0.463 -2.151", "N 0.621 1.850 -1.676", "Si -1.049 1.630 -1.339", "N -1.798 0.744 -2.606", "N -1.104 0.488 0.054", "N 1.411 -0.632 -0.710", "O 3.348 0.818 0.960", "O 0.385 -0.929 1.706", "P 0.569 0.179 2.860", "O 2.044 0.181 3.227", "O 0.103 1.510 2.238", "O -0.335 -0.253 4.015", "O 1.680 3.086 0.793", "O -1.904 -1.833 0.860", "O -2.634 -0.976 3.097", "H 0.774 -3.120 0.943", "H -0.643 -2.623 -1.830", "H -1.658 -1.386 -4.236", "H 1.188 -0.954 -4.031", "H 2.924 0.711 -2.466", "H 1.106 2.470 -1.011", "H -1.749 2.870 -0.983", "H -2.287 1.284 -3.324", "H -0.712 1.006 0.896", "H 2.003 -0.200 0.030", "H 2.959 0.551 1.837", "H 2.959 1.706 0.818", "H -2.091 0.327 0.287", "H 1.894 -1.514 -0.924", "H -2.225 -1.456 1.794", "H -2.038 -1.913 -1.403", "H 1.871 3.905 1.273", "H 1.094 2.541 1.396", "H -1.934 -2.802 0.928", "H -3.195 -0.190 3.007", "H -1.761 -0.654 3.517"], "saddle 12": ["O 0.313 -2.871 0.135", "Si -0.268 -1.255 0.169", "N -1.066 -1.708 -1.633", "Si -1.010 -0.693 -3.127", "N 0.654 -0.367 -3.390", "Si 1.505 0.461 -2.148", "N 0.614 1.853 -1.685", "Si -1.057 1.635 -1.351", "N -1.802 0.742 -2.616", "N -1.115 0.505 0.048", "N 1.394 -0.630 -0.710", "O 3.360 0.804 0.996", "O 0.394 -0.908 1.704", "P 0.557 0.196 2.857", "O 2.018 0.193 3.269", "O 0.102 1.530 2.240", "O -0.380 -0.241 3.994", "O 1.700 3.077 0.783", "O -1.887 -1.796 0.863", "O -2.560 -1.043 3.062", "H 0.775 -3.108 0.951", "H -0.643 -2.623 -1.833", "H -1.658 -1.384 -4.248", "H 1.189 -0.961 -4.026", "H 2.918 0.709 -2.461", "H 1.099 2.473 -1.019", "H -1.757 2.879 -1.009", "H -2.287 1.281 -3.337", "H -0.719 1.024 0.884", "H 1.980 -0.206 0.037", "H 2.963 0.545 1.869", "H 2.968 1.689 0.840", "H -2.101 0.344 0.288", "H 1.870 -1.515 -0.921", "H -2.230 -1.416 1.921", "H -2.047 -1.922 -1.417", "H 1.896 3.897 1.257", "H 1.105 2.543 1.386", "H -1.947 -2.765 0.890", "H -3.169 -0.291 2.985", "H -1.674 -0.678 3.504"], "intermediate 10": ["O 0.353 -2.913 0.083", "Si -0.312 -1.324 0.139", "N -1.031 -1.752 -1.718", "Si -0.987 -0.696 -3.176", "N 0.674 -0.335 -3.419", "Si 1.500 0.473 -2.147", "N 0.589 1.851 -1.674", "Si -1.081 1.604 -1.357", "N -1.805 0.715 -2.637", "N -1.135 0.461 0.029", "N 1.382 -0.643 -0.735", "O 3.382 0.853 0.990", "O 0.428 -0.962 1.673", "P 0.603 0.106 2.812", "O 2.024 0.105 3.299", "O 0.058 1.437 2.315", "O -0.307 -0.418 4.019", "O 1.623 3.056 0.837", "O -1.854 -1.820 0.792", "O -2.769 -0.792 3.105", "H 0.853 -3.129 0.882", "H -0.560 -2.641 -1.928", "H -1.616 -1.356 -4.328", "H 1.223 -0.900 -4.069", "H 2.912 0.748 -2.444", "H 1.059 2.466 -0.995", "H -1.802 2.836 -1.014", "H -2.305 1.254 -3.348", "H -0.756 0.964 0.869", "H 1.953 -0.236 0.026", "H 3.034 0.543 1.858", "H 2.923 1.712 0.869", "H -2.117 0.277 0.265", "H 1.861 -1.524 -0.957", "H -2.490 -1.146 2.217", "H -2.002 -2.016 -1.512", "H 1.821 3.874 1.316", "H 1.037 2.523 1.438", "H -1.874 -2.773 0.958", "H -3.222 0.044 2.917", "H -1.270 -0.526 3.751"], "saddle 13": ["O 1.300 0.132 -1.719", "Si 0.046 -0.146 -0.538", "N 0.934 -1.729 0.071", "Si 1.263 -2.201 1.734", "N -0.265 -2.245 2.545", "Si -1.151 -0.779 2.575", "N -0.138 0.483 3.151", "Si 1.418 0.635 2.431", "N 2.186 -0.898 2.399", "N 1.090 0.994 0.695", "N -1.406 -0.376 0.824", "O -1.785 -0.271 -3.914", "O -0.882 1.265 -1.016", "P -0.801 2.512 -1.976", "O -1.160 3.765 -1.218", "O 0.760 2.605 -2.361", "O -1.619 2.259 -3.222", "O -0.358 -3.477 -1.176", "O -0.956 -1.175 -1.627", "O -0.149 3.575 1.262", "H 1.270 -0.462 -2.482", "H 1.831 -1.697 -0.426", "H 1.967 -3.490 1.801", "H -0.800 -3.116 2.526", "H -2.455 -0.861 3.246", "H -0.599 1.333 3.482", "H 2.223 1.711 3.023", "H 2.753 -1.123 3.220", "H 1.979 1.132 0.201", "H -2.021 -1.080 0.398", "H -1.724 0.715 -3.725", "H -1.144 -0.440 -4.620", "H 0.639 1.931 0.708", "H -1.934 0.501 0.739", "H 1.170 1.697 -2.267", "H 0.356 -2.709 -0.497", "H 0.212 -3.875 -1.851", "H -0.782 -2.256 -1.594", "H -1.262 -0.834 -2.531", "H -0.534 3.737 0.358", "H 0.528 4.258 1.374"]}, "notes_on_the_results": {"doubts": ["For saddle 5: the surface is so flat that the vibrations don't confirm it as a saddle."]}, "run_times": ["search by a learned potential (OrbMol-v2) plus a model of solvation (41 atoms): 1,523 s on 32 vCPUs (Intel Xeon).", "convergence of saddles, with the descents to their ends, by B3LYP-D4 in C-PCM water, in PySCF, 14 runs (41 atoms): 1,011 to 2,862 s each on 32 vCPUs (AMD EPYC, Intel Xeon).", "relaxation of the lowest candidates by B3LYP-D4 in C-PCM water, in PySCF, 12 runs (41 atoms): 537 to 2,097 s each on 32 vCPUs (AMD EPYC, Intel Xeon).", "vibrations by B3LYP-D4 in C-PCM water, in PySCF, 50 runs (41 atoms): 1,358 to 2,667 s each on 32 vCPUs (AMD EPYC, Intel Xeon).", "def2-TZVPD single points in PySCF, in four functionals in SMD water, and in ωB97M-V also in C-PCM and a vacuum, 26 runs (41 atoms): 886 to 1,757 s each on 16 vCPUs (AMD EPYC, Intel Xeon).", "search by a learned potential (OrbMol-v2) plus a model of solvation, 3 runs (20 to 24 atoms): 135 to 636 s each on 16 vCPUs (AMD EPYC, Intel Xeon).", "relaxation of the lowest candidates by B3LYP-D4 in C-PCM water, in PySCF, 3 runs (20 to 24 atoms): 182 to 392 s each on 8 vCPUs (AMD EPYC, Intel Xeon).", "vibrations by B3LYP-D4 in C-PCM water, in PySCF, 3 runs (20 to 24 atoms): 343 to 864 s each on 16 vCPUs (AMD EPYC, Intel Xeon).", "search by a learned potential (OrbMol-v2) plus a model of solvation (3 atoms): 10 s on 4 vCPUs (AMD EPYC).", "relaxation of the lowest candidates by B3LYP-D4 in C-PCM water, in PySCF (3 atoms): 17 s on 4 vCPUs (AMD EPYC).", "vibrations by B3LYP-D4 in C-PCM water, in PySCF (3 atoms): 7 s on 4 vCPUs (AMD EPYC).", "def2-TZVPD single points in PySCF, in four functionals in SMD water, and in ωB97M-V also in C-PCM and a vacuum, 4 runs (3 to 24 atoms): 18 to 1,013 s each on 4 vCPUs (AMD EPYC, Intel Xeon)."]}